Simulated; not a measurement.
{"formula": "MnNiCuAl", "space_group": "F-43m", "property": "magnetic ground state among collinear orders", "method": {"name": "r²SCAN", "program": "dft", "known_error": "On metals of V to Ni other than oxides and halides in our tests, it told rightly whether a magnet has a net moment or is an antiferromagnet in 82 of 96, made strong magnets' net moments 14% too large on average, and gave moments to 13 of 22 that have no magnetic order. Its competing phases and elements may have used any of our builds. Put on one zero, their energies agreed within 0.13 meV per atom in nine of ten, but about one magnetic run in fifty ended in another state."}, "notes": ["The moments are spins alone, and a site's is that within a sphere whose radius is about 0.4 of its atom's shortest bond.", "Moments that are too large can reverse the polarisation's sign, as they do in iron.", "In our tests r²SCAN made most magnetic metals' net moments too large, a few by over half. A weak moment can be several times too large, and even a large one may not be real."], "caution": "Some of these results are doubtful; see the notes after them.", "values": {"magnetic_order": "ferromagnetic", "kind_of_order_is_decided_in_this_method": true, "net_moment_μB_per_formula_unit": 4.08, "magnetisation_T": 0.96, "site_moments_μB": {"Mn": 3.67, "Ni": 0.4, "Cu": 0.06, "Al": -0.06}, "spin_polarisation_at_fermi_level_percent": -22, "list_of_orders": [{"order": "parallel spins", "energy_meV_per_magnetic_atom": 0}, {"order": "spins opposed in 1/4 of the Mn–Mn pairs at 4.12 Å and half at 5.83 Å", "energy_meV_per_magnetic_atom": 55}, {"order": "spins opposed in half of the Mn–Mn pairs at 4.12 Å and all at 5.83 Å", "energy_meV_per_magnetic_atom": 80}, {"order": "spins opposed in 2/3 of the Mn–Mn pairs at 4.12 Å and 1/3 at 5.83 Å", "energy_meV_per_magnetic_atom": 124}]}, "structure": {"cell": {"a": 5.831}, "sites": [["Mn", "4a", 0, 0, 0], ["Ni", "4c", 0.25, 0.25, 0.25], ["Cu", "4d", 0.75, 0.75, 0.75], ["Al", "4b", 0.5, 0.5, 0.5]], "relaxed_in": "r²SCAN", "starting_structure": "a calculated one from the Open Quantum Materials Database"}, "ground_state": {"method": "r²SCAN", "program": "dft", "energy_above_hull_meV_per_atom": 32}, "notes_on_the_results": {"notes": ["By their coarse meshes of k-points, the list's energies can be several meV off.", "The polarisation is averaged over about 0.1 eV, and is negative since it favours the minority spin.", "This is the lowest state found from six collinear starts. The list's distances and energies, per Mn, are from rougher runs with fewer k-points, on the structure relaxed from parallel spins. With the two compared states relaxed and with the full k-points, the best other state of short period (spins opposed in half of the pairs at 4.12 Å and all at 5.83 Å) lies 68 meV per Mn higher. An order that turns over less often, as with two layers up and two down, or unevenly, as with one spin in four, lies closer to parallel spins, at +55 meV per Mn in the rougher runs, but isn't counted as the best other state. The list leaves out further states, from +125 up."]}}